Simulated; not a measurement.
{"formula": "Nb3TeICl6", "space_group": "P3m1", "property": "one free layer's structure and bands, and the energy to peel it off the crystal", "method": {"name": "r²SCAN+rVV10", "program": "dft", "known_error": "In our tests its exfoliation energies lay within the wide scatter of measurements for three crystals and 35% under the one measurement for a fourth, the gaps of 11 monolayers were on average a fifth narrower than tunnelling spectra give on a substrate (which itself narrows them), and the ionisation energies of three dichalcogenides were within 0.15 eV of the usual values on a substrate, so that with the narrow gaps their affinities came out 0.4 to 0.6 eV too large, while wide-gap BN's ionisation energy was 1.5 eV too small."}, "notes": ["A layer's two faces differ, and the crystal's layers all point one way, so the free layer's energy includes that of the field across it, which the crystal lacks.", "The layer is polar, so its ionisation energies and affinities are for its lower face and then its upper one, by the heights in its structure.", "The layer's values leave out spin–orbit coupling, which can narrow a gap by several tenths of an eV, and move its edges, where they have Te or I states.", "The shortest contact between the crystal's layers is Te–Cl.", "The layer was relaxed with about 14 Å of vacuum between its images, keeping its symmetry, and wasn't tested for distortions or unstable vibrations. Its cell is converged to about 0.3% by its stress, with any steps made between relaxations in fixed cells.", "The space group and the ground state are the bulk crystal's, as are the sizes of the errors in the later notes, though their warnings about the method hold for the layer too."], "caution": "Some of these results are doubtful; see the notes after them.", "values": {"exfoliation_energy_meV_per_Å2": 13.8, "exfoliation_energy_meV_per_atom": 53, "layer_band_gap_eV": 0.98, "layer_gap_is_direct": true, "layer_valence_top_at": "M", "layer_conduction_bottom_at": "M", "layer_ionisation_energy_eV": [5.22, 5.78], "layer_electron_affinity_eV": [4.24, 4.8], "layer_step_in_vacuum_level_eV": 0.56, "layer_magnetic_order": "none", "layer_thickness_between_outermost_nuclei_Å": 3.93, "layer_strain_when_freed_percent": 0.2, "layer_spacing_in_the_crystal_Å": 6.65, "shortest_contact_between_layers_Å": 3.59}, "structure": {"free_layer": {"layer_group_in_its_standard_setting": "p3m1", "cell": {"a": 7.037, "b": 7.037, "gamma": 120.0}, "columns": ["element", "x", "y", "height_Å"], "atoms": [["Nb", 0.2751, 0.1376, -0.176], ["Nb", 0.8625, 0.1376, -0.176], ["Nb", 0.8625, 0.7249, -0.176], ["Te", 0.0, 0.0, 1.965], ["I", 0.6667, 0.3333, -1.965], ["Cl", 0.1626, 0.3252, -1.73], ["Cl", 0.1626, 0.8374, -1.73], ["Cl", 0.6748, 0.8374, -1.73], ["Cl", 0.502, 0.004, 1.059], ["Cl", 0.502, 0.498, 1.059], ["Cl", 0.996, 0.498, 1.059]], "relaxed_in": "r²SCAN+rVV10"}, "bulk_crystal": {"cell": {"a": 7.022, "c": 6.645}, "sites": [["Nb", "3d", 0.1379, 0.8621, 0], ["Te", "1a", 0, 0, 0.3203], ["I", "1b", "1/3", "2/3", 0.7284], ["Cl", "3d", 0.4976, 0.5024, 0.1898], ["Cl", "3d", 0.8357, 0.1643, 0.7688]], "relaxed_in": "r²SCAN+rVV10", "starting_structure": "a calculated one, made by putting other elements into a structure from the Materials Project or the Crystallography Open Database and relaxing it with the learned potential PET-OMat"}}, "ground_state": {"method": "r²SCAN+rVV10", "program": "dft", "energy_above_hull_meV_per_atom": 8, "magnetic_order": "none"}, "notes_on_the_results": {"notes": ["Where the edges lie is less sure than the gap, since other valleys may come close.", "The layer's gap in HSE06 isn't given, since that is set up only for a layer with a gap of its own whose two faces' vacuum levels differ by under 0.5 eV.", "In the DFT code's r²SCAN+rVV10, with no dipole correction, the layer's gap is 0.98 eV with spin–orbit coupling and 0.98 eV without. Without the dipole correction, the field of the layer's images can move both these results, so neither can be set against the 0.98 eV that it has with that correction.", "The gap with spin–orbit coupling isn't given as a value, since its run lacks a dipole correction.", "The remaining notes are on the crystal's structure and ground state.", "At its size, the gap in r²SCAN+rVV10 is typically 20 to 40% too narrow, by our tests, and can be under half the real one."]}, "run_times": {"this_property": ["r²SCAN+rVV10 single point, 7 runs (11 atoms): from 22 s to 58 s (both of those: 150 k-points) on 4 vCPUs (Intel Xeon), summing to 4.1 min.", "r²SCAN+rVV10 single point (11 atoms, 150 k-points): 33 s on 16 vCPUs (Intel Xeon).", "r²SCAN+rVV10 relaxation in a fixed cell, 3 runs (11 atoms, 25 k-points, cell with vacuum): from 7 s (5 steps) to 18 s (6 steps) on 16 vCPUs (Intel Xeon), summing to 38 s.", "r²SCAN+rVV10 single point with band energies, 4 runs (11 atoms, 16 k-points, cell with vacuum): from 10 s (bands at 28 k-points) to 25 s (bands at 48 k-points) on 16 vCPUs, summing to 73 s.", "r²SCAN+rVV10+SOC single point with band energies (11 atoms, 36 k-points, bands at 8 k-points, cell with vacuum): 36 s on 16 vCPUs (Intel Xeon).", "Together these used 64 vCPU-minutes."]}}